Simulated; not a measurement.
{"formula": "BaSnSb2", "space_group": "I4/mcm", "property": "surface energy and work function", "of": {"face": "(1 0 0)", "termination": "Sb, with BaSn at 1.55 Å beneath it as cut"}, "method": {"name": "r²SCAN+rVV10 on a slab", "program": "dft", "known_error": "In our r²SCAN tests, work functions were 0.2 eV too low on average and up to 0.7 (37 faces of 16 crystals), and five elements' mean surface energies within 21% of measurement; compounds' are untested."}, "notes": ["The surface stress is rough: in our test on one face of a metal, it went from 0.8 to 1.9 N/m with the mesh and the thickness.", "The cut breaks 12.6 Ba–Sb (3.62 Å) bonds per nm², for the two new faces together.", "The slab is bare and stoichiometric. A learned potential (PET-OMat) chose its cut and starting positions, from which r²SCAN+rVV10 relaxed it. A reconstruction may have been missed, and no other thickness was tried.", "The values leave out spin–orbit coupling."], "values": {"surface_energy_J_per_m2": 0.59, "work_function_eV": 4.53, "tensile_surface_stress_averaged_over_directions_N_per_m": 0.5, "outer_atoms_move_out_from_slab_middle_A": {"Sb": 0.05}}, "structure": {"cell": {"a": 8.455, "c": 7.487}, "sites": [["Ba", "4a", 0, 0, 0.25], ["Sn", "4b", 0, 0.5, 0.25], ["Sb", "8h", 0.1828, 0.6828, 0]], "relaxed_in": "r²SCAN+rVV10", "starting_structure": "a calculated one from the Alexandria database", "slab": {"atoms": 24, "thickness_A": 12.7, "surface_cell": {"a": 7.49, "b": 8.45, "gamma": 90.0}}}, "ground_state": {"method": "r²SCAN+rVV10", "program": "dft", "energy_above_hull_meV_per_atom": 7, "magnetic_order": "none"}, "run_times": {"this_property": ["The learned potential PET-OMat, first guess at the structure, which DFT may not use (8 atoms): 6 s on 4 vCPUs (Intel Xeon).", "The learned potential PET-OMat, screening and relaxations of candidate slabs, 3 runs (at most 112 atoms): from 57 s (1 face) to 5.9 min (12 faces) on 16 vCPUs (AMD EPYC), summing to 8.2 min.", "r²SCAN+rVV10 relaxation in a fixed cell (24 atoms, 25 k-points, cell with vacuum, 4 steps): 58 s on 4 vCPUs (AMD EPYC).", "r²SCAN+rVV10 relaxation in a fixed cell (48 atoms, 20 k-points, cell with vacuum, 4 steps): 6 s on one H100 GPU.", "r²SCAN+rVV10 relaxation in a fixed cell (24 atoms, 36 k-points, cell with vacuum, 6 steps): 75 s on 16 vCPUs (AMD EPYC).", "r²SCAN+rVV10 single point, 3 runs: from 73 s (8 atoms, 768 k-points) to 2.7 min (24 atoms, 56 k-points, cell with vacuum) on 4 vCPUs (Intel Xeon), summing to 5.9 min.", "r²SCAN+rVV10 single point, 3 runs: from 34 s (16 atoms, 440 k-points) to 78 s (48 atoms, 40 k-points, cell with vacuum) on 16 vCPUs, summing to 3.0 min.", "Together these used 3.8 vCPU-hours and 6 s of an H100.", "These runs were for 3 cuts of its faces together."]}}